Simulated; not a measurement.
{"formula": "SrLaNiRuO6", "space_group": "Pc", "property": "altermagnetism and spin splitting", "method": {"name": "r²SCAN+U (U = 2.4 eV on Ni)", "program": "dft", "known_error": "Its classing of a given order agreed with a second analysis for all 137 antiferromagnets in our tests, so it is as sure as the calculated order and structure."}, "notes": ["These values belong to the calculated collinear order, which may well not be the real one, and another order would have others.", "In the calculated order, spins are opposed in all of the Ni–Ru pairs at 3.91 Å and in none at 3.93 Å. The real crystal's pattern can be another.", "The remaining notes are on the crystal's structure and ground state.", "r²SCAN+U can choose the wrong magnetic order, or give one to a crystal that really has none."], "caution": "The crystal's structure or ground state is in some doubt; see the notes after the results.", "values": {"is_altermagnet": false, "largest_spin_moment_within_a_sphere_μB": 1.68, "best_other_order_less_best_altermagnet_meV_per_magnetic_atom": -14}, "structure": {"cell": {"a": 5.558, "b": 5.57, "c": 9.639, "beta": 125.3}, "sites": [["Sr", "2a", 0, 0.2232, 0], ["La", "2a", 0.488, 0.2863, 0.4989], ["Ni", "2a", 0.2438, 0.2465, 0.7498], ["Ru", "2a", 0.7447, 0.2473, 0.2499], ["O", "2a", 0.0657, 0.044, 0.2889], ["O", "2a", 0.4433, 0.4654, 0.2195], ["O", "2a", 0.5051, 0.0336, 0.7123], ["O", "2a", 0.56, 0.2624, 0.0064], ["O", "2a", 0.9174, 0.2407, 0.494], ["O", "2a", 0.9932, 0.478, 0.7823]], "relaxed_in": "r²SCAN+U (U = 2.4 eV on Ni)", "starting_structure": "a calculated one from the Materials Project"}, "ground_state": {"method": "r²SCAN+U", "program": "dft", "energy_above_hull_meV_per_atom": 0, "magnetic_order": "antiferromagnetic"}, "notes_on_the_results": {"notes": ["It isn't an altermagnet, since a translation takes one spin's atoms to the other's, which makes the two spins' bands the same at every k-point. Of the orders that were searched, the best altermagnet lies 14 meV per Ni or Ru atom higher. That compares the best order of each sort on the structure and k-points of the search's rougher runs, and so leaves out what each gains by relaxing.", "The remaining notes are on the crystal's structure and ground state.", "The crystal has moments on Ru, which has no U, and in our tests on such compounds the gap in r²SCAN+U was typically a third of HSE06's.", "The ground state leaves out spin–orbit coupling, which is strong on Ru, and can change or remove the moments, and with them the order and any gap."]}}